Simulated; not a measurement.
{"formula": "MgS", "space_group": "F-43m", "property": "the gap and the moments in a hybrid functional", "method": {"name": "a hybrid functional, starting from the crystal as relaxed in r²SCAN", "program": "dft", "settings": {"hybrid": "r2SCAN0"}, "run_in": "r²SCAN0", "as_run": ["The DFT code calculated the crystal as relaxed in r²SCAN, with no atom moved, in r²SCAN0, which has 25% exact exchange at every range, with the rest of exchange and correlation from r²SCAN."], "in_general": "Bands and any moments are made self-consistent in the hybrid from the ground state's magnetic order, with atoms held and without spin–orbit coupling. The less a crystal screens, the more exact exchange it needs. In our tests against 125 nonmagnetic solids' measured gaps, HSE06 was mostly nearer where PBE0 gave under 5 eV, which averaged 0.5 too wide. PBE0 was nearer above. Beyond 6.5 eV both fell short. The DFT code gives the levels and the moments, and our own scripts find the band edges among them."}, "notes": ["The DFT code calculated the crystal as relaxed in r²SCAN, with no atom moved, in r²SCAN0, which has 25% exact exchange at every range, with the rest of exchange and correlation from r²SCAN."], "structure": {"cell": {"a": 5.663}, "sites": [["Mg", "4a", 0, 0, 0], ["S", "4c", 0.25, 0.25, 0.25]], "relaxed_in": "r²SCAN", "starting_structure": "a calculated one from the Open Quantum Materials Database"}, "values": {"band_gap_by_r²SCAN0_in_eV": 5.6}, "notes_on_the_results": {"notes": ["Band gap (r²SCAN0): 5.60 eV, direct, at Γ. r²SCAN's own gap is 4.14 eV, and direct."]}, "run_times": {"this_calculation": ["r²SCAN0 single point with band energies (2 atoms, 5×5×5 k-mesh, bands at 3 k-points): 5 s on 16 vCPUs (Intel Xeon)."]}}